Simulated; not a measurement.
{"material": "amorphous SiO₂/largely crystalline HfO₂ with an oxide layer of 75% Sn and 25% Ti", "family": "dipole layers between amorphous silica and largely crystalline hafnia", "design": {"dopant": "Ti", "codopant": "Sn", "share": 75}, "added_cations_1e14_per_cm2": {"Sn": 5.44, "Ti": 1.81}, "method": "Learned potentials made this structure. NEP89 quenched the two films, and PET-MAD relaxed them, and then, with every mass set to 25 u, melted the middle of the stack at 5000 K, held it at 3200 K for 4.5 ps, cooled it to 1400 K in 9 ps and then to 100 K, and relaxed it. r²SCAN at 500 eV (PAW, Γ point, dipole correction) then relaxed it for up to 12 steps, towards 0.12 eV/Å. Atoms tagged 0 stayed where the potentials put them, and those tagged 2 moved as one body. The undoped stacks' and crystalline oxides' values were calculated beforehand in the DFT code, with the same PAW files. A threshold shift is the vacuum step of a blank, which is the same stack with a layer of HfO₂, less this stack's.", "check_against_measurements": "This method missed its check: for six elements, differences between mean shifts were 0.32 V off, where 0.25 was allowed and predicting no change gives 0.44. That supports a large change's direction, and not its size. The other quantities are unchecked. No measured shift was compared for Sn. Measured with Ti alone, in other stacks: about +0.25 V for 1 nm of its oxide (Maeng et al., Applied Physics Letters 96, 082905, 2010).", "limits": "There is no silicon channel, gate metal or fixed charge, and the layer was put at the interface by hand. The potentials have no explicit long-range electrostatics. PET-MAD's energies favour large dipoles more than r²SCAN's do, so it probably exaggerates differences between layers. The slab's free faces can set its gap. The melt's height is fixed by an assumed volume for each oxide, which the added thickness mostly repeats.", "note": "This is one small glass. Its step scatters from glass to glass by 0.6 to 1.2 V, depending on the layer, so only the mean of many is a prediction. A state's shares are as the DFT code divides it among the atoms, and another division would give other shares.", "zero_of_the_shifts": "The blank only adds HfO₂ to HfO₂, which should shift nothing, yet its vacuum step lies 0.26 ± 0.05 V from that of the stack with no layer, for an unknown cause. So the zero of these shifts is unsure by about that much, and those from the blank were mostly more negative than the measured ones. This layer's mean shift is negative from the blank and positive from the stack with no layer, so the calculation doesn't show which way it moves a threshold.", "threshold_shift_of_all_cells_V": {"mean": -0.177, "standard_error": 0.064, "cells": 120, "mean_from_the_stack_with_no_layer": 0.059}, "r2SCAN": {"vacuum_step_hafnia_less_silica_eV": -1.593, "slab_gap_eV": 3.24, "highest_filled_state_shares": {"O": 0.94, "Si": 0.0, "Hf": 0.05, "Sn": 0.0, "Ti": 0.01}, "lowest_empty_state_shares": {"O": 0.55, "Si": 0.01, "Hf": 0.1, "Sn": 0.29, "Ti": 0.05}, "threshold_shift_V": 0.197, "largest_force_left_eV_per_angstrom": 0.624, "dopants": {"Sn": {"effective_coordination_number": 4.79, "oxygen_bond_angstrom": 2.014, "share_of_its_oxygens_on_Si": 0.27, "share_of_its_oxygens_on_Hf": 0.65}, "Ti": {"effective_coordination_number": 4.82, "oxygen_bond_angstrom": 1.883, "share_of_its_oxygens_on_Si": 0.1, "share_of_its_oxygens_on_Hf": 0.7}}, "Si_O_Si_bridges": 41, "oxygens_on_one_Si": 14, "O_O_bonds": 0}, "structure_from_the_learned_potentials": {"cell_angstrom": [10.5, 10.5, 29.0], "elements": "O O Si O Si O O O O O Si Si O O O O O O O Si O O Si O O O O O Si O O O O Si O Si O Si O O Si O O O Si O O O Si O Si Si Si Si Si O O O O O O O O O Si Si Si Si O Si O Si O O O Hf O O O O O O O Hf Hf O O O O O Hf Hf O O O O O O Hf Hf O O Hf O Hf O O Hf Hf O Hf Hf O O Hf O Hf O O Hf O O O O O O Hf O Hf O O Hf O O O Hf O Hf Hf O O Hf Hf O Sn Sn Sn O Sn O Sn O O Ti O O O O Ti O O O Sn O O O O O", "tags": "111011001000011111000100110010101011101010011011010000000011000001111111212212121112222111212211112111111221122112221222212122221122111211222112111111111111111111111111", "positions_angstrom": [[2.563, 3.592, 11.624], [10.206, 4.616, 9.364], [1.338, 0.682, 9.169], [2.556, 7.418, 8.568], [2.143, 2.054, 11.761], [5.756, 3.035, 18.035], [2.048, 0.667, 7.741], [3.734, 3.728, 5.808], [1.289, 9.628, 9.679], [0.396, 8.59, 7.524], [4.088, 7.032, 8.218], [5.14, 9.681, 6.689], [4.251, 5.845, 7.13], [3.162, 1.556, 12.884], [4.123, 7.5, 16.807], [7.69, 3.935, 12.195], [0.234, 7.243, 9.768], [0.674, 5.451, 11.632], [7.866, 5.01, 7.419], [4.957, 4.532, 6.492], [5.914, 10.472, 7.89], [8.316, 10.44, 8.922], [1.022, 4.642, 8.381], [4.654, 8.32, 7.428], [8.972, 5.472, 18.118], [6.441, 9.05, 10.11], [7.579, 8.41, 7.719], [7.849, 2.363, 8.158], [6.751, 0.439, 15.171], [9.134, 9.117, 5.647], [0.593, 1.951, 12.177], [1.551, 3.405, 7.47], [7.041, 4.29, 9.765], [1.189, 8.236, 8.872], [10.325, 9.991, 12.715], [10.114, 5.9, 10.406], [6.028, 5.825, 11.652], [7.139, 3.821, 8.238], [3.308, 6.037, 11.6], [9.204, 5.132, 5.276], [2.2, 5.02, 11.085], [6.347, 9.361, 5.613], [3.873, 10.435, 6.016], [2.194, 4.988, 9.451], [6.073, 9.085, 11.684], [7.524, 7.031, 5.532], [8.928, 1.445, 13.576], [2.268, 1.404, 10.273], [2.306, 0.413, 6.158], [4.754, 8.114, 11.806], [7.704, 5.474, 5.87], [7.001, 9.549, 8.714], [0.225, 5.644, 5.663], [2.143, 3.384, 5.928], [7.676, 8.526, 6.094], [5.615, 3.677, 7.709], [6.231, 4.824, 5.464], [2.024, 1.841, 5.424], [4.866, 6.657, 9.554], [10.421, 1.455, 8.915], [0.423, 7.21, 5.207], [0.58, 5.734, 7.257], [1.295, 9.807, 5.492], [1.266, 4.502, 5.099], [0.193, 8.676, 5.932], [4.732, 6.639, 11.172], [7.335, 5.056, 11.133], [8.829, 1.404, 9.269], [9.771, 4.097, 14.462], [9.79, 0.977, 12.295], [8.871, 1.365, 10.936], [3.207, 7.628, 18.089], [9.122, 6.971, 22.067], [3.915, 8.317, 19.401], [7.373, 9.724, 23.84], [5.625, 8.435, 23.46], [8.946, 2.931, 18.043], [2.127, 4.451, 21.877], [4.012, 3.091, 20.019], [3.876, 2.041, 23.899], [7.456, 5.676, 20.195], [7.028, 1.293, 16.549], [1.334, 7.414, 13.5], [9.129, 3.192, 23.465], [0.374, 0.607, 22.366], [5.63, 4.443, 21.88], [0.378, 2.041, 23.894], [0.471, 3.188, 19.66], [0.335, 0.424, 20.2], [9.11, 0.418, 18.33], [9.123, 8.436, 23.459], [0.395, 7.585, 17.452], [3.87, 9.725, 23.835], [7.374, 7.283, 23.887], [2.093, 0.893, 18.355], [7.28, 7.181, 16.573], [9.078, 8.061, 18.125], [2.42, 9.766, 14.266], [7.374, 5.852, 22.36], [7.331, 1.592, 18.613], [7.346, 0.288, 20.225], [0.434, 8.463, 19.625], [5.511, 9.571, 19.833], [0.588, 2.906, 16.643], [2.009, 9.772, 19.708], [3.872, 7.285, 23.886], [3.874, 4.48, 23.832], [0.227, 1.735, 18.383], [7.659, 7.873, 14.361], [0.37, 9.726, 23.831], [3.873, 5.854, 22.36], [9.124, 9.414, 19.695], [7.362, 3.108, 19.994], [7.378, 2.039, 23.901], [3.875, 0.607, 22.372], [0.376, 4.482, 23.828], [2.169, 4.722, 19.728], [5.628, 9.694, 21.882], [2.125, 6.974, 22.062], [5.629, 3.189, 23.467], [2.127, 1.721, 22.078], [7.102, 8.326, 19.502], [5.624, 6.967, 22.07], [0.336, 5.577, 20.263], [2.122, 9.697, 21.877], [9.127, 4.446, 21.877], [2.127, 3.193, 23.463], [5.628, 1.718, 22.085], [9.488, 4.253, 16.51], [9.184, 6.755, 13.975], [9.125, 1.722, 22.081], [7.376, 0.604, 22.374], [4.538, 4.568, 15.76], [0.22, 8.642, 15.785], [2.155, 6.395, 18.348], [2.123, 8.437, 23.456], [2.73, 3.76, 18.004], [5.635, 4.411, 19.737], [0.374, 5.856, 22.355], [7.379, 4.48, 23.835], [9.118, 9.697, 21.88], [9.139, 4.306, 19.805], [5.708, 2.946, 16.025], [0.375, 7.286, 23.882], [5.494, 6.293, 16.153], [8.091, 3.157, 13.866], [3.862, 1.872, 18.471], [7.818, 9.789, 14.994], [2.479, 3.703, 16.041], [7.302, 8.551, 12.535], [4.062, 10.494, 13.576], [6.424, 1.91, 14.303], [8.613, 6.06, 10.925], [0.811, 9.013, 14.061], [5.247, 10.311, 15.127], [7.502, 3.997, 15.687], [5.467, 10.491, 12.202], [5.454, 0.506, 18.439], [7.582, 6.826, 18.397], [3.792, 0.271, 20.295], [5.938, 5.739, 18.142], [3.802, 2.12, 16.295], [0.41, 5.78, 14.1], [3.94, 5.608, 20.259], [5.949, 6.875, 14.353], [0.269, 5.851, 16.257], [2.094, 8.803, 17.779], [2.02, 4.603, 14.397]]}, "structure_after_r2SCAN": {"cell_angstrom": [10.5, 10.5, 29.0], "elements": "O O Si O Si O O O O O Si Si O O O O O O O Si O O Si O O O O O Si O O O O Si O Si O Si O O Si O O O Si O O O Si O Si Si Si Si Si O O O O O O O O O Si Si Si Si O Si O Si O O O Hf O O O O O O O Hf Hf O O O O O Hf Hf O O O O O O Hf Hf O O Hf O Hf O O Hf Hf O Hf Hf O O Hf O Hf O O Hf O O O O O O Hf O Hf O O Hf O O O Hf O Hf Hf O O Hf Hf O Sn Sn Sn O Sn O Sn O O Ti O O O O Ti O O O Sn O O O O O", "tags": "111011001000011111000100110010101011101010011011010000000011000001111111212212121112222111212211112111111221122112221222212122221122111211222112111111111111111111111111", "positions_angstrom": [[2.65, 3.63, 11.747], [10.179, 4.628, 9.337], [1.304, 0.684, 9.15], [2.556, 7.418, 8.568], [1.971, 2.158, 11.74], [5.276, 3.851, 17.898], [2.048, 0.667, 7.741], [3.734, 3.728, 5.808], [1.319, 9.633, 9.68], [0.396, 8.59, 7.524], [4.088, 7.032, 8.218], [5.14, 9.681, 6.689], [4.251, 5.845, 7.13], [2.724, 1.328, 12.873], [3.538, 8.282, 16.763], [7.758, 4.008, 12.113], [0.229, 7.25, 9.745], [0.641, 5.452, 11.601], [7.866, 5.01, 7.419], [4.957, 4.532, 6.492], [5.914, 10.472, 7.89], [8.308, 10.438, 8.948], [1.022, 4.642, 8.381], [4.654, 8.32, 7.428], [8.677, 6.41, 17.972], [6.428, 9.126, 10.133], [7.579, 8.41, 7.719], [7.849, 2.363, 8.158], [6.238, 0.976, 15.214], [9.134, 9.117, 5.647], [0.401, 2.364, 12.057], [1.551, 3.405, 7.47], [7.033, 4.39, 9.732], [1.189, 8.236, 8.872], [10.217, 10.418, 12.626], [10.104, 5.914, 10.376], [5.994, 5.864, 11.688], [7.139, 3.821, 8.238], [3.258, 6.114, 11.582], [9.204, 5.132, 5.276], [2.178, 5.02, 11.13], [6.347, 9.361, 5.613], [3.873, 10.435, 6.016], [2.176, 4.934, 9.49], [6.03, 9.149, 11.701], [7.524, 7.031, 5.532], [8.773, 1.771, 13.558], [2.132, 1.517, 10.255], [2.306, 0.413, 6.158], [4.708, 8.171, 11.746], [7.704, 5.474, 5.87], [7.001, 9.549, 8.714], [0.225, 5.644, 5.663], [2.143, 3.384, 5.928], [7.676, 8.526, 6.094], [5.615, 3.677, 7.709], [6.231, 4.824, 5.464], [2.024, 1.841, 5.424], [4.877, 6.668, 9.552], [10.376, 1.419, 8.888], [0.423, 7.21, 5.207], [0.58, 5.734, 7.257], [1.295, 9.807, 5.492], [1.266, 4.502, 5.099], [0.193, 8.676, 5.932], [4.704, 6.673, 11.161], [7.318, 5.139, 11.106], [8.787, 1.427, 9.229], [9.505, 4.383, 14.441], [9.613, 1.379, 12.244], [8.713, 1.579, 10.865], [2.618, 8.478, 18.03], [8.61, 7.866, 22.018], [3.347, 9.235, 19.287], [6.861, 10.619, 23.791], [5.113, 9.33, 23.412], [8.442, 3.827, 17.995], [1.615, 5.346, 21.828], [3.53, 3.921, 19.957], [3.365, 2.936, 23.85], [7.041, 6.586, 20.1], [6.49, 1.916, 16.544], [0.284, 7.733, 13.05], [8.617, 4.088, 23.416], [-0.138, 1.502, 22.317], [5.119, 5.338, 21.831], [-0.134, 2.936, 23.845], [-0.02, 4.068, 19.616], [-0.184, 1.327, 20.157], [8.609, 1.288, 18.294], [8.611, 9.331, 23.41], [-0.158, 8.106, 17.327], [3.358, 10.621, 23.786], [6.862, 8.179, 23.838], [1.579, 1.715, 18.312], [6.762, 7.952, 16.622], [8.664, 8.908, 18.105], [2.3, 9.345, 14.031], [6.862, 6.747, 22.312], [6.832, 2.454, 18.565], [6.817, 1.17, 20.177], [-0.079, 9.344, 19.833], [4.995, 10.455, 19.802], [0.097, 3.642, 16.637], [1.47, 10.604, 19.684], [3.36, 8.181, 23.838], [3.362, 5.376, 23.783], [-0.284, 2.589, 18.368], [7.381, 8.382, 14.571], [-0.142, 10.622, 23.782], [3.361, 6.75, 22.312], [8.656, 10.293, 19.672], [6.855, 4.0, 19.932], [6.867, 2.934, 23.852], [3.363, 1.502, 22.324], [-0.136, 5.377, 23.779], [1.675, 5.564, 19.698], [5.116, 10.589, 21.833], [1.613, 7.869, 22.014], [5.117, 4.085, 23.418], [1.615, 2.617, 22.029], [6.591, 9.214, 19.418], [5.112, 7.863, 22.021], [-0.172, 6.454, 20.212], [1.61, 10.592, 21.828], [8.615, 5.342, 21.828], [1.616, 4.088, 23.414], [5.116, 2.614, 22.036], [8.961, 5.041, 16.38], [8.599, 6.764, 14.797], [8.613, 2.617, 22.032], [6.864, 1.5, 22.325], [4.189, 5.323, 15.706], [-0.267, 8.982, 15.515], [1.62, 7.219, 18.369], [1.612, 9.333, 23.407], [2.271, 4.615, 17.973], [5.122, 5.215, 19.677], [-0.138, 6.752, 22.306], [6.867, 5.375, 23.786], [8.607, 10.592, 21.831], [8.684, 5.217, 19.731], [5.187, 3.593, 15.881], [-0.137, 8.181, 23.834], [4.952, 7.076, 16.189], [7.825, 3.414, 13.918], [3.351, 2.703, 18.404], [7.34, 10.364, 15.012], [1.912, 4.478, 16.046], [7.264, 8.664, 12.605], [3.828, 10.394, 13.542], [6.066, 2.371, 14.236], [8.608, 6.139, 10.919], [0.516, 9.29, 13.845], [4.725, 10.911, 15.186], [7.091, 4.462, 15.557], [5.36, 10.514, 12.316], [4.932, 1.371, 18.417], [7.125, 7.7, 18.431], [3.278, 1.143, 20.254], [5.47, 6.572, 18.147], [3.252, 2.896, 16.244], [-0.046, 6.116, 14.059], [3.442, 6.462, 20.205], [5.476, 7.863, 14.463], [0.204, 6.281, 16.234], [1.396, 9.538, 17.71], [1.71, 5.165, 14.239]]}, "run_times": ["melt and quench of 2 cells with the learned potential PET-MAD, 64 runs (168 atoms): 2,033 to 5,583 s each on 4 vCPUs (AMD EPYC, Intel Xeon).", "r²SCAN relaxation, 127 runs (168 atoms): 109 to 1,089 s each on 16 vCPUs (AMD EPYC, Intel Xeon).", "HSE06 single point, 3 runs (168 atoms): 490 to 1,494 s each on 16 vCPUs (AMD EPYC, Intel Xeon)."]}